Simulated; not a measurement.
{"formula": "FeTaO4", "space_group": "C2/m", "property": "electronic permittivity and Born charges", "method": {"name": "HSE06 perturbation theory, with the ions held, on the structure from r²SCAN+U (U = 2.5 eV on Fe), in its magnetic order and averaged over that order's domains", "program": "dft", "known_error": "In our tests of HSE06 on 15 magnetic insulators, beside four in which it gave no value or didn't finish, the electronic permittivity was typically 6% from the measured one, and no crystal's mean error was much over 10%, except in two compounds of Eu, whose values were 20 and 51% too high."}, "notes": ["The indices and the reflectance, at normal incidence, hold well below the gap and above the vibrations, and the polarisability is by Clausius and Mossotti's relation. A single permittivity is a mean over directions, and the single index and the reflectance follow from the mean electronic permittivity. The principal indices are listed lowest first, and the birefringence is their spread.", "Tensors have x along a and y in the plane of a and b, and a Born tensor is that of the atom at its site's listed position, with a row for each direction of the field. An element's sites are numbered in the structure's order.", "The structure's stability wasn't tested in HSE06.", "The values leave out spin–orbit coupling.", "The remaining notes are on the crystal's structure and ground state.", "In our tests on oxides, the gap in r²SCAN with a U missed measured ones by 0.5 eV on average, and was about as often too wide as too narrow.", "r²SCAN+U can choose the wrong magnetic order, or give one to a crystal that really has none."], "structure": {"cell": {"a": 12.554, "b": 3.843, "c": 6.672, "beta": 107.52}, "sites": [["Fe", "4i", 0.197, 0, 0.3061], ["Ta", "4i", 0.1042, 0, 0.7234], ["O", "4i", 0.0545, 0, 0.3687], ["O", "4i", 0.1372, 0, 0.008], ["O", "4i", 0.2563, 0, 0.6485], ["O", "4i", 0.3663, 0, 0.3]], "relaxed_in": "r²SCAN+U (U = 2.5 eV on Fe)", "starting_structure": "a calculated one from the Alexandria database"}, "values": {"electronic_permittivity": 4.47, "refractive_index": 2.11, "principal_refractive_indices": [2.059, 2.134, 2.147], "birefringence": 0.088, "reflectance_below_the_gap": 0.128, "electronic_polarisability_Å3_per_formula_unit": 9.82, "electronic_permittivity_tensor": [[4.24, 0, 0.05], [0, 4.55, 0], [0.05, 0, 4.6]], "born_charges_e": [{"site": "Fe", "mean": 4.09, "tensor": [[4.1, 0, -0.4], [0, 3.69, 0], [-0.1, 0, 4.48]]}, {"site": "Ta", "mean": 6.28, "tensor": [[5.58, 0, 0.71], [0, 6.82, 0], [0.23, 0, 6.44]]}, {"site": "O1", "mean": -2.62, "tensor": [[-4.36, 0, -0.63], [0, -1.04, 0], [-0.59, 0, -2.47]]}, {"site": "O2", "mean": -2.44, "tensor": [[-0.94, 0, -0.07], [0, -1.08, 0], [0.07, 0, -5.3]]}, {"site": "O3", "mean": -2.53, "tensor": [[-2.41, 0, 0.36], [0, -3.18, 0], [0.31, 0, -2.02]]}, {"site": "O4", "mean": -2.78, "tensor": [[-1.99, 0, 0.04], [0, -5.22, 0], [0.08, 0, -1.12]]}]}, "ground_state": {"method": "r²SCAN+U", "program": "dft", "energy_above_hull_meV_per_atom": 9, "magnetic_order": "antiferromagnetic"}, "notes_on_the_results": {"notes": ["The remaining notes are on the crystal's structure and ground state.", "The crystal lies 9 meV per atom above another structure of this formula, one from the Materials Project in space group P2/c."]}, "run_times": {"this_property": ["HSE06 single point (24 atoms, 18 k-points, spin-polarised): 30 s on 16 vCPUs (AMD EPYC).", "HSE06 DFPT permittivity and Born charges with their ground state (24 atoms, 18 k-points, further k-points of its own for the field's response, spin-polarised): 5.5 min on 32 vCPUs (Intel Xeon).", "Together these used 3.1 vCPU-hours."]}}